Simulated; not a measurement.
{"material": "amorphous In₅₄Sn₄₆ oxide", "family": "amorphous oxide semiconductors", "design": {"base": "In", "second": "Sn", "second_percent": 46, "third": null, "third_percent": 0, "fourth": null, "fourth_percent": 0}, "nominal_atomic_percent": {"In": 19.78, "O": 63.37, "Sn": 16.85}, "method": "One cell of this glass, which learned potentials quenched from the melt and DFT then relaxed. One cell's values scatter about the glass's. Springs kept the hot anions from pairing. So fast a quench leaves more disorder than a real glass has, and the composition may really crystallise or unmix. VASP then calculated the cells in r²SCAN+rVV10 at one k-point, without spin. A cell counts as relaxed if no force is over 0.15 eV/Å. A learned potential proposes how the ions follow a strain or a field, and directions in which it slides are pinned. That can leave one cell's modulus a fifth too high. The moduli are Voigt's averages, an upper bound. Neighbours are counted within 1.32 times the cation's usual distance to its three nearest anions, and their means are over the cations. The mean bond length averages each kind of bond's median. The formation energy is from the elements' crystals and molecules, whose runs had their own cutoff and k-meshes, with no correction. The electrons' responses are plain r²SCAN's. ε∞ is from our DFT code, by perturbation theory on a 3×3×3 mesh, with the cells as VASP had relaxed them. The ions' part of κ is VASP's, with Born charges from a finite field at one k-point. The spectrum is VASP's, of independent electrons on a 3×3×3 mesh, with the empty bands raised by HSE06's shift. Tauc's line is fitted where α is 30,000 to 200,000 per cm, and no gap is given where it ends well below the cells' lowest transitions. The index is at 633 nm, from our DFT code's ε∞, with that spectrum's dispersion.", "check_against_measurements": {"summary": "Against measurements on dense films and bulk glasses of oxides and oxynitrides, this method's mean error, and its root-mean-square error in a change, were: density 1% low and 5% (45 cases); Young's modulus 18% low and 21% (29 cases); index 1% high and 3% (34 cases); dielectric constant κ 3% low and 37% (76 cases); Tauc gap 13% low and 23% (31 cases, and 1 with no value). Over amorphous materials of all sorts, they were 1% high and 2% for 50 bond lengths, and 1% high and 13% for 53 coordination numbers. No formation energy or thermal conductivity was compared. Those cases had ε∞ from VASP's finite field at one k-point, so the index and κ with our DFT code's ε∞ haven't been compared with measurements.", "properties": {"density": {"bar": "met", "least_change_taken_as_resolved": "12%"}, "Young's modulus": {"bar": "missed, with an error in a change of 21% (23% among films), against a bar of 11% and 64% for predicting no change", "least_change_taken_as_resolved": "26%"}, "refractive index": {"bar": "missed, with an error in a change of 4.1% among films, against a bar of 3.5% and 19% for predicting no change", "least_change_taken_as_resolved": "7%"}, "dielectric constant κ": {"bar": "missed, with an error in a change of 37% (45% among films), against a bar of 15% and 90% for predicting no change", "least_change_taken_as_resolved": "57%"}, "mean bond length": {"bar": "missed, with an error in a change of 2.7% among films, against a bar of 2% and 22% for predicting no change", "least_change_taken_as_resolved": "4%"}, "mean coordination number": {"bar": "missed, with an error in a change of 13% (15% among films), against a bar of 10% and 69% for predicting no change", "least_change_taken_as_resolved": "17%"}}}, "atoms_in_the_cell": {"In": 20, "O": 64, "Sn": 17}, "density_g_per_cm3": 6.824, "youngs_modulus_gpa": 122.119, "mean_coordination": 5.865, "mean_bond_length_angstrom": 2.128, "formation_energy_ev_per_atom": -1.767, "static_dielectric_constant": 17.53, "refractive_index": 2.184, "bulk_modulus_gpa": 112.082, "shear_modulus_gpa": 46.313, "electronic_dielectric_constant": 4.473, "hse06_gap_between_levels_at_gamma_ev": 2.098, "failures": [], "structure_from_the_learned_potential": {"cubic_cell_side_angstrom": 10.919, "positions_angstrom": {"In": [[6.647, 8.093, 3.487], [9.389, 4.383, 4.467], [9.144, 9.781, 0.864], [9.148, 10.38, 5.901], [5.145, 0.073, 1.708], [10.567, 4.415, 7.361], [6.605, 2.75, 7.059], [1.73, 4.424, 3.855], [7.37, 4.918, 1.828], [5.382, 8.368, 8.086], [4.757, 5.758, 5.075], [4.432, 2.137, 4.053], [1.184, 6.734, 10.204], [7.228, 2.575, 10.63], [6.078, 10.872, 5.697], [0.002, 7.218, 5.514], [8.828, 8.346, 8.488], [10.498, 1.086, 9.104], [2.659, 9.552, 10.36], [6.286, 7.506, 0.208]], "O": [[4.221, 10.052, 9.115], [7.871, 3.868, 5.875], [6.394, 0.65, 0.007], [2.652, 7.718, 0.424], [0.041, 3.365, 5.509], [2.471, 0.416, 7.147], [5.292, 8.823, 1.654], [4.423, 10.82, 3.874], [1.583, 10.781, 4.793], [5.368, 6.217, 1.729], [10.69, 5.998, 0.913], [6.097, 3.566, 1.141], [5.098, 6.751, 9.563], [5.098, 1.797, 5.946], [3.643, 4.278, 10.669], [2.696, 5.602, 5.354], [8.453, 1.659, 9.072], [4.424, 7.048, 6.837], [9.893, 0.185, 4.076], [8.932, 3.649, 0.498], [8.788, 0.809, 1.522], [9.182, 10.147, 9.77], [2.786, 1.655, 10.06], [7.257, 7.281, 7.715], [2.222, 8.744, 3.201], [0.825, 2.682, 7.96], [2.853, 5.348, 8.594], [4.482, 7.795, 4.02], [5.945, 0.959, 8.107], [3.752, 3.012, 8.136], [6.693, 6.537, 4.907], [7.709, 5.996, 0.06], [0.569, 0.604, 1.943], [8.97, 2.859, 3.118], [7.701, 9.969, 7.388], [1.058, 3.192, 2.139], [2.833, 5.592, 2.371], [0.146, 5.825, 3.815], [7.835, 1.18, 5.567], [6.267, 1.386, 2.926], [0.663, 6.202, 7.184], [1.935, 8.445, 6.041], [6.352, 3.591, 9.082], [4.893, 4.179, 3.654], [10.842, 8.849, 1.561], [8.123, 8.196, 1.827], [8.848, 4.776, 8.421], [9.371, 5.915, 5.957], [10.275, 8.807, 6.931], [10.235, 8.432, 4.019], [0.371, 2.113, 10.767], [10.074, 7.224, 9.645], [4.654, 9.608, 6.382], [6.824, 8.94, 9.691], [3.745, 2.34, 1.979], [7.38, 9.869, 4.295], [8.563, 5.83, 3.109], [10.766, 0.448, 6.979], [5.642, 4.795, 6.95], [2.474, 2.627, 4.746], [3.143, 10.718, 1.096], [0.964, 10.394, 9.396], [0.536, 4.776, 9.657], [2.032, 8.098, 8.663]], "Sn": [[10.211, 2.379, 1.558], [1.158, 9.683, 7.531], [8.102, 1.01, 3.524], [4.828, 4.86, 8.913], [3.958, 1.019, 8.382], [3.319, 9.446, 4.826], [0.525, 9.976, 3.236], [2.122, 1.568, 1.096], [3.595, 7.507, 2.197], [1.231, 1.675, 5.974], [2.556, 6.664, 7.117], [4.303, 4.342, 1.665], [7.281, 10.867, 9.22], [10.015, 7.097, 2.422], [7.499, 5.701, 6.627], [9.457, 5.356, 10.26], [2.137, 3.501, 9.353]]}}, "structure_relaxed_by_dft": {"cubic_cell_side_angstrom": 10.911, "positions_angstrom": {"In": [[6.654, 8.068, 3.501], [9.381, 4.407, 4.456], [9.115, 9.784, 0.853], [9.143, 10.353, 5.88], [5.155, 0.058, 1.712], [10.539, 4.399, 7.349], [6.633, 2.729, 7.065], [1.719, 4.419, 3.862], [7.373, 4.894, 1.838], [5.378, 8.357, 8.087], [4.753, 5.746, 5.088], [4.436, 2.14, 4.062], [1.194, 6.713, 10.197], [7.221, 2.564, 10.626], [6.077, 10.854, 5.69], [0.008, 7.222, 5.503], [8.831, 8.337, 8.479], [10.48, 1.096, 9.084], [2.648, 9.552, 10.36], [6.299, 7.503, 0.22]], "O": [[4.199, 10.043, 9.095], [7.914, 3.848, 5.897], [6.406, 0.629, 0.015], [2.645, 7.713, 0.428], [0.04, 3.364, 5.482], [2.469, 0.418, 7.128], [5.283, 8.809, 1.658], [4.431, 10.808, 3.88], [1.578, 10.77, 4.788], [5.37, 6.21, 1.737], [10.687, 5.991, 0.914], [6.089, 3.562, 1.133], [5.116, 6.73, 9.569], [5.104, 1.792, 5.956], [3.622, 4.268, 10.669], [2.687, 5.589, 5.36], [8.436, 1.671, 9.043], [4.419, 7.016, 6.862], [9.897, 0.204, 4.066], [8.93, 3.646, 0.488], [8.793, 0.826, 1.518], [9.186, 10.145, 9.749], [2.803, 1.66, 10.054], [7.254, 7.282, 7.708], [2.218, 8.736, 3.192], [0.824, 2.678, 7.941], [2.832, 5.357, 8.609], [4.477, 7.781, 4.03], [5.937, 0.95, 8.113], [3.72, 3.021, 8.109], [6.695, 6.518, 4.917], [7.714, 5.991, 0.083], [0.584, 0.611, 1.939], [8.955, 2.884, 3.105], [7.688, 9.956, 7.37], [1.051, 3.205, 2.141], [2.827, 5.588, 2.373], [0.15, 5.844, 3.8], [7.839, 1.185, 5.566], [6.27, 1.382, 2.927], [0.649, 6.179, 7.17], [1.936, 8.435, 6.04], [6.324, 3.569, 9.087], [4.904, 4.178, 3.657], [10.827, 8.858, 1.54], [8.107, 8.199, 1.818], [8.82, 4.784, 8.413], [9.358, 5.939, 5.944], [10.274, 8.8, 6.929], [10.225, 8.444, 4.011], [0.374, 2.119, 10.745], [10.073, 7.219, 9.638], [4.65, 9.587, 6.383], [6.816, 8.937, 9.693], [3.728, 2.353, 1.995], [7.394, 9.851, 4.296], [8.549, 5.854, 3.103], [10.747, 0.448, 6.962], [5.649, 4.768, 6.943], [2.478, 2.622, 4.749], [3.152, 10.721, 1.096], [0.965, 10.411, 9.387], [0.514, 4.756, 9.646], [2.01, 8.091, 8.66]], "Sn": [[10.21, 2.385, 1.55], [1.159, 9.683, 7.528], [8.108, 1.032, 3.527], [4.815, 4.851, 8.899], [3.953, 1.026, 8.363], [3.318, 9.436, 4.823], [0.526, 9.974, 3.222], [2.127, 1.574, 1.088], [3.593, 7.496, 2.198], [1.22, 1.675, 5.961], [2.541, 6.659, 7.117], [4.301, 4.34, 1.668], [7.28, 10.854, 9.205], [10.009, 7.106, 2.41], [7.502, 5.687, 6.64], [9.447, 5.353, 10.25], [2.123, 3.496, 9.351]]}}, "run_times": ["melt and quench on the learned potential PET-MAD-S 1.6, 6 runs (101 atoms): 7,774 to 11,897 s each on 4 vCPUs (Intel Xeon).", "r²SCAN response to a field in our DFT code, 4 runs (101 atoms): 29 to 35 s each on one H100."]}